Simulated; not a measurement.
{"formula": "CuInHfSeS2", "space_group": "Cmcm", "property": "refractive index and optical absorption", "method": {"name": "r²SCAN by independent particles, moved to HSE06's gap, without excitons, local fields, phonons or spin–orbit coupling", "program": "dft", "known_error": "In our tests on 54 crystals with direct gaps over 1.2 eV, it missed the refractive index measured below the gap by 3% on average, while Abbe numbers were about a quarter too high, and absorption near the edge was often only half the measured."}, "notes": ["The onsets share the error of HSE06's gap. In our tests on nine compounds of Cu with an early transition metal, HSE06 was usually too wide, by 0.3 eV on average, and in two such oxides of Ag it was within 0.25.", "The remaining notes are on the crystal's structure and ground state.", "r²SCAN puts Cu's and Ag's filled d levels too high, so such a compound's gap is typically 0.6 to 1.1 eV too narrow, and can close."], "caution": "Some of these results are doubtful; see the notes after them.", "structure": {"cell": {"a": 3.715, "b": 14.321, "c": 9.993}, "sites": [["Cu", "4c", 0, 0.4604, 0.25], ["In", "4c", 0, 0.7548, 0.25], ["Hf", "4a", 0, 0, 0], ["Se", "4c", 0, 0.072, 0.25], ["S", "8f", 0, 0.3815, 0.0532]], "relaxed_in": "r²SCAN", "starting_structure": "a calculated one from the Open Quantum Materials Database"}, "values": {"refractive_index_at_long_wavelengths": 3.09, "electronic_permittivity": 9.52, "refractive_index_at_589_nm": 3.49, "refractive_index_at_589_nm_by_polarisation": {"along a": 3.46, "along b": 3.35, "along c": 3.65}, "birefringence_at_long_wavelengths": 0.145, "birefringence_at_589_nm": 0.301, "abbe_number": null, "onset_of_direct_absorption_at_1_per_μm_eV": 1.59, "onset_above_band_gap_eV": 0.29, "onset_of_direct_absorption_at_10_per_μm_eV": 2.62, "direct_absorption_at_589_nm_per_μm": 5.9, "efficiency_of_an_ideal_solar_cell_0.5_μm_thick_by_direct_absorption_percent": 23.8}, "ground_state": {"method": "r²SCAN", "program": "dft", "energy_above_hull_meV_per_atom": 105, "magnetic_order": "none"}, "notes_on_the_results": {"notes": ["Every transition is moved up by 0.58 eV, which makes the least direct gap 1.45 eV, as in HSE06. The band gap in HSE06 is 1.30 eV, and without phonons nothing is absorbed between the two.", "The transition across r²SCAN's least direct gap, at Γ, is forbidden or nearly so: its Kane energy 2|p|²/m is under 0.01 eV. The first transition at that point whose mean Kane energy is 1 eV or more lies 1.14 eV higher.", "Some polarisation reaches 1 per μm at 1.55 eV, and at 1.73 eV all of them do, a spread of 0.17 eV. By axis, it is first reached at 1.55 eV along a, 1.73 eV along b and 1.60 eV along c.", "Up to 8 eV, the mean ε₂, smoothed by 0.1 eV, has a peak of 17 at 3.3 eV.", "Light of 589 nm lies above the direct gap, so the index there is the real part of a complex one, which we haven't tested and which can change fast with the wavelength. The mean index rises by 0.4014 from 656 to 486 nm, for an Abbe number of 6.2, which doesn't count, since the crystal absorbs at or near those wavelengths.", "Sunlight (AM1.5G) offers 35.9 mA/cm² above the band gap of 1.30 eV, of which a film 500 nm thick on a mirror, with no reflection at its front, absorbs 26.0 by direct transitions. With only the radiative loss of a perfect absorber with that gap, a film's efficiency would be 23.8%.", "Spin–orbit coupling, which is left out, narrows the band gap by 0.06 eV, but hardly changes the least direct one."]}, "run_times": {"this_property": ["HSE06 single point with band energies (12 atoms, 81 k-points, bands at 6 k-points): 38 s on 16 vCPUs (AMD EPYC).", "HSE06 single point (12 atoms, 81 k-points): 34 s on 16 vCPUs (AMD EPYC).", "r²SCAN single point with independent-particle optics (12 atoms, 120 k-points, 60-point k-mesh for the optics, 147 bands, k·p interpolation between the k-points): 89 s on 4 vCPUs (AMD EPYC).", "r²SCAN single point with independent-particle optics (12 atoms, 120 k-points, 1 k-point for the optics, 28 empty bands): 30 s on 4 vCPUs (AMD EPYC).", "Together these used 27 vCPU-minutes."]}}